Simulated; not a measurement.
{"formula": "Sc4P3Te", "space_group": "P6_3/mmc", "property": "optical response and colour of a metal", "method": {"name": "r²SCAN", "program": "dft", "known_error": "In our tests on 21 metals, its reflectance near 633 nm missed the measured one by 4 percentage points in the median, but by 19 to 28 in copper, TiN and AuAl₂, and in an earlier test by 38 in VN."}, "notes": ["The spectrum is that of independent particles, without local fields or spin–orbit coupling. The free electrons' damping isn't calculated, but taken as 0.1 eV. The transitions between bands are smeared by 0.1 eV, and their lifetimes, which would smooth peaks and dips, are left out.", "A reflectance is a flat surface's at normal incidence, and the colour is that of its mirror reflection in daylight. They and ε are means over polarisations. The film is free-standing and has that mean ε, and the sunlight is AM1.5G. The sphere is far smaller than the wavelength, and a value for a range is a mean over photon energy.", "The lowest plasmon is taken as the first energy at which ε₁ rises through zero with an ε₂ under 2, or under 5 if that zero is sharp. The strongest peak of energy loss can lie far higher. Over 8 eV ε₁ often grazes zero, so the plasmon can be many eV wide, and another zero could have counted. Its energy hasn't been tested against measurement."], "values": {"unscreened_plasma_energy_of_free_electrons_eV": 2.69, "least_unscreened_plasma_energy_over_polarisations_eV": 0.37, "polarisation_of_plasmon_and_onset": "across c", "lowest_plasmon_eV": 17.48, "interband_onset_eV": 0.45, "reflectance_percent": {"450 nm": 41, "550 nm": 37, "633 nm": 36, "650 nm": 35}, "permittivity_at_633_nm": {"ε1": 9.3, "ε2": 9.2}, "interband_ε2": {"0.5 eV": 6.0, "0.75 eV": 29, "1 eV": 21, "1.25 eV": 8.4, "1.5 eV": 7.9, "2 eV": 9.3, "3 eV": 11, "5 eV": 8.7}, "colour_CIELAB": {"L*": 68, "a*": -2, "b*": -4, "C*": 4}, "sunlight_absorbed_by_an_opaque_piece_percent": 59, "daylight_through_a_10_nm_film_percent": 37, "width_of_hyperbolic_range_eV": 0.24, "absorption_of_a_small_sphere_in_water_um2_per_um3": {"400 to 700 nm": 12, "700 to 1350 nm": 7.7}, "mean_interband_ε2_from_800_to_2500_nm": 16}, "structure": {"cell": {"a": 3.845, "c": 25.318}, "sites": [["Sc", "4e", 0, 0, 0.1721], ["Sc", "4f", "1/3", "2/3", 0.0574], ["P", "2a", 0, 0, 0], ["P", "4f", "1/3", "2/3", 0.6191], ["Te", "2c", "1/3", "2/3", 0.25]], "relaxed_in": "r²SCAN", "starting_structure": "a calculated one from the Alexandria database"}, "ground_state": {"method": "r²SCAN", "program": "dft", "energy_above_hull_meV_per_atom": 1, "magnetic_order": "none"}, "notes_on_the_results": {"notes": ["The free electrons' plasma energy is 2.69 eV (3.3 across c and 0.4 along c). The plasmon is given for light polarised across c, where the crystal conducts best. That polarisation's ε₁ first rises through zero at 0.75 eV, but with an ε₂ of 14 that is too damped to count as a plasmon. The lowest zero that is sharp, or has little loss, is the plasmon at 17.48 eV.", "Up to 8 eV, the mean ε₂ of the transitions between bands has local peaks of 30 at 0.8 eV and 13 at 2.6 eV. For light polarised across c, the ε₂ of the transitions between bands first reaches 1 at 0.45 eV. A clear window, in which it stays under 1 just above the plasmon, is looked for only where the plasmon lies under 5 eV.", "Between 0.5 and 5 eV, a small sphere of it in water absorbs with its most prominent peak at 1.30 eV, where its cross-section for each volume is 11 μm² per μm³ and ε is −2.1 + 8.1i for the polarisation that absorbs most. By 5 eV that cross-section has risen further, to 48. The sphere's plasmon needs ε₁ near −3.5 and a small ε₂.", "From 0.3 eV, the lowest energy that is looked at, to 0.54 eV the crystal is hyperbolic: ε₁ is negative for one polarisation and positive for another, and in both larger in size than ε₂. The loss matters least at 0.37 eV, where ε is −53 + 20i across c and 49 + 1.2i along c. Its upper end is set by the negative ε₁, and just beyond it ε is −10 + 11i across c."]}, "run_times": {"this_property": ["r²SCAN single point with independent-particle optics (16 atoms, 242 k-points, 209 bands, k·p interpolation between the k-points): 2.8 min on 4 vCPUs (AMD EPYC)."]}}